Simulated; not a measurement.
{"formula": "La2Ni4Ga5", "space_group": "Fmmm", "property": "orbital make-up of the electronic states", "method": {"name": "r²SCAN, with Löwdin's projections of the states", "program": "our DFT code", "known_error": "In our tests on 61 crystals, our DFT code and VASP agreed within 0.05 eV on a centre and 1 point on a share nine times in ten, but another choice of orbitals often changes a share by 10 to 60% of itself, and typically moves a centre by 0.1 eV, or by 0.3 for an early metal's d and 0.7 for a metal's p."}, "notes": ["Our DFT code projects the states on free atoms' orbitals, made orthogonal by Löwdin's method, and our own script averages over energy, so counts and shares are approximate.", "A shell's centre is the mean energy of the middle 80% of its filled states, over all its element's atoms, and its marks are the means around their 10% and 90% points. Its count includes its share of the bonds, so a formally empty shell has one too.", "Energies are from the Fermi level, and states are counted down to −12 eV, or −17 for La 5d, Ga 4s and Ga 4p. A shell may have gaps between its marks, so its centre is a mean and needn't be a level. Weight in a distant band can pull a mark far out, and the centre too.", "Densities of states are of both spins, and are converged to about 5%, except beside narrow peaks and in dips. Those at the Fermi level are averaged over about 0.1 eV, so beside a steep edge they take in its tail.", "The rest of the states lies in shells that aren't named, such as most elements' outer s, or in no orbital, as between the atoms. Most metals' empty p shells aren't projected on, so their neighbours' counts and shares take in part of that weight.", "The d shell of La is wide enough to take in part of the neighbours' states, so its weight in the filled states and at the Fermi level can be too high.", "The f shell of La is empty in the free atom, so its count is mixed in from other states, and its weight in the filled states and at the Fermi level depends much on the projection."], "structure": {"cell": {"a": 5.331, "b": 9.355, "c": 15.126}, "sites": [["La", "8i", 0, 0, 0.363], ["Ni", "16m", 0, 0.1534, 0.1307], ["Ga", "4a", 0, 0, 0], ["Ga", "8e", 0.25, 0.25, 0], ["Ga", "8f", 0.25, 0.25, 0.25]], "relaxed_in": "r²SCAN", "starting_structure": "a calculated one from the Alexandria database"}, "values": {"filled_shells": {"La 5d": {"electrons_per_atom": 2.3, "centre_eV": -2.45, "lower_mark_eV": -6.8, "upper_mark_eV": -0.4}, "La 4f": {"electrons_per_atom": 0.2, "centre_eV": -1.64, "lower_mark_eV": -4.2, "upper_mark_eV": -0.3}, "Ni 3d": {"electrons_per_atom": 8.9, "centre_eV": -1.79, "lower_mark_eV": -2.9, "upper_mark_eV": -0.9}, "Ga 4s": {"electrons_per_atom": 1.1, "centre_eV": -6.84, "lower_mark_eV": -9.6, "upper_mark_eV": -3.0}, "Ga 4p": {"electrons_per_atom": 2.3, "centre_eV": -3.36, "lower_mark_eV": -8.9, "upper_mark_eV": -0.6}}, "states_at_the_fermi_level_per_eV_per_atom": 0.43, "mean_states_per_eV_per_atom_in_ranges_from_the_fermi_level": {"−1.5 to 0 eV": 1.06, "−0.3 to 0 eV": 0.53, "0 to 0.3 eV": 0.44, "0 to 1.5 eV": 0.41}, "shares_at_the_fermi_level_percent": {"Ni 3d": 36, "Ga 4p": 32, "La 5d": 20, "La 4f": 3, "Ga 4s": 3, "the rest": 6}, "states_at_the_fermi_level_per_eV_per_atom_of_its_element": {"La 5d": 0.47, "La 4f": 0.07, "Ni 3d": 0.42, "Ga 4s": 0.026, "Ga 4p": 0.3}}, "ground_state": {"method": "r²SCAN", "program": "our DFT code", "energy_above_hull_meV_per_atom": 55, "magnetic_order": "none"}, "notes_on_the_results": {"notes": ["Within 1.5 eV of the Fermi level the density of states, per eV and atom and averaged over about 0.1 eV, is highest (2.42) at the lower end of that range. Within 1.5 eV of the Fermi level it is lowest (0.35) at +0.80 eV."]}, "run_times": {"this_property": ["Our DFT code, r²SCAN single point with density of states (11 atoms, 8×8×8 k-mesh, 15×15×15 k-mesh for the density of states): 53 s on 16 vCPUs (AMD EPYC)."]}}